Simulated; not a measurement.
{"formula": "Eu3ReO6", "space_group": "P2_1/c", "property": "orbital make-up of the electronic states", "method": {"name": "r²SCAN, with Löwdin's projections of the states", "program": "our DFT code", "known_error": "In our tests on 61 crystals, our DFT code and VASP agreed within 0.05 eV on a centre and 1 point on a share nine times in ten, but another choice of orbitals often changes a share by 10 to 60% of itself, and typically moves a centre by 0.1 eV, or by 0.3 for an early metal's d and 0.7 for a metal's p."}, "notes": ["Our DFT code projects the states on free atoms' orbitals, made orthogonal by Löwdin's method, and our own script averages over energy, so counts and shares are approximate.", "The values leave out spin–orbit coupling.", "The remaining notes are on the crystal's structure and ground state.", "r²SCAN can make the volume of a compound of divalent Eu 5% too small.", "The magnetic orders were compared without spin–orbit coupling, which is strong on Re, and can change which is lowest.", "r²SCAN can give a metal moments that are too large, or that the real one lacks, and can choose the wrong order."], "caution": "The crystal's structure or ground state is in some doubt; see the notes after the results.", "structure": {"cell": {"a": 5.737, "b": 5.942, "c": 10.105, "beta": 125.63}, "sites": [["Eu", "2a", 0, 0, 0], ["Eu", "4e", 0.2331, 0.0584, 0.7531], ["Re", "2d", 0.5, 0, 0.5], ["O", "4e", 0.163, 0.1827, 0.4404], ["O", "4e", 0.2633, 0.7208, 0.4363], ["O", "4e", 0.3905, 0.0423, 0.275]], "relaxed_in": "r²SCAN", "starting_structure": "a calculated one from the Open Quantum Materials Database"}, "values": {"filled_shells": null, "shares_at_the_fermi_level_percent": null}, "ground_state": {"method": "r²SCAN", "program": "our DFT code", "energy_above_hull_meV_per_atom": 25, "magnetic_order": "ferromagnetic"}, "notes_on_the_results": {"notes": ["A run for this analysis departs from the ground state's: a moment differs by 2.02 μB. So one of the two isn't converged, or they are in different states. For that reason its figures, which follow, don't count as the crystal's values. Filled states per atom, of the shells that this analysis covers, with their centre, and in brackets their mean energies around the 10% and the 90% mark: Eu 5d, 1.0 electrons at −4.85 eV (−6.70 to −2.31); Eu 4f, 6.6 electrons at −0.51 eV (−0.98 to −0.19); Re 5d, 4.3 electrons at −4.68 eV (−6.86 to −0.26); O 2p, 4.8 electrons at −4.57 eV (−6.60 to −3.11). Energies are from the Fermi level, and states are counted down to −12 eV. A shell may have gaps between its marks, and a little weight in a distant band can pull either one far out. The d shell of Eu is wide enough to take in part of its neighbours' states, so its count can be too high.", "A run for this analysis departs from the ground state's: a moment differs by 2.02 μB. So one of the two isn't converged, or they are in different states. For that reason its figures, which follow, don't count as the crystal's values. States at the Fermi level, per eV and per atom of each element: Eu 5d 0.064, Eu 4f 1.924, Re 5d 1.561 and O 2p 0.147. So the states there are 2% Eu 5d, 68% Eu 4f, 18% Re 5d, 10% O 2p and 1% in other orbitals. All the states, of both spins, per eV and atom: 0.850 at the Fermi level. Below it they average 1.661 over 0.3 eV and 1.461 over 1.5 eV, and above it 0.697 and 0.257. Within 1.5 eV of the Fermi level, and averaged over about 0.1 eV, that density is highest (3.56) at −0.35 eV, and stays above half of that from −0.72 to −0.18 eV. Unaveraged, it is under 0.002, as in a gap or a very light band, from about −2.86 to −1.06 eV.", "The remaining notes are on the crystal's structure and ground state.", "Its Eu has a moment of about 6 μB, which marks it as trivalent, or nearly so. The real trivalent ion has no moment in its ground state, since its orbital moment, which is left out here, cancels its spin. r²SCAN also puts its one empty majority-spin 4f level at or just above the Fermi level, which closes any real gap or makes it far too narrow.", "r²SCAN puts europium's filled 4f states too high, which often closes a gap, and then makes its magnetic order unreliable. In that functional the crystal's electrons nearly fill whole bands, so the real one may well be a semiconductor."]}, "run_times": {"this_property": ["Our DFT code, r²SCAN single point with density of states (20 atoms, 180 k-points, 1,056-point k-mesh for the density of states, spin-polarised): 6.8 min on 16 vCPUs (Intel Xeon).", "Our DFT code, r²SCAN single point with density of states (20 atoms, 630 k-points, 1,056-point k-mesh for the density of states, spin-polarised): 32 min on 32 vCPUs (Intel Xeon).", "Our DFT code, r²SCAN single point with density of states, with its SCF unconverged (20 atoms, 630 k-points, 1,056-point k-mesh for the density of states, spin-polarised): 16 min on 16 vCPUs (Intel Xeon).", "Together these used 23 vCPU-hours."]}}